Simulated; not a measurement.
{"formula": "MnSn3", "space_group": "P-1", "property": "electric field gradients and quadrupole couplings", "method": {"name": "r²SCAN", "program": "dft", "known_error": "In our tests on 74 crystals, none a known magnet or with a U, 83 quadrupole couplings lay typically 10% from the measured ones, but small ones can be far off, and in four salts with nearly degenerate d orbitals Fe's Mössbauer splittings were mostly 1.6 to 3 times too large."}, "notes": ["The gradients are for atoms at rest. Vzz is the tensor's principal value of largest size. A coupling is the size of eQVzz/h, for the isotope's tabulated quadrupole moment Q (Stone, IAEA, INDC(NDS)-0833, 2021). A site's number counts its element's sites in the structure's order.", "Spin–orbit coupling is left out, which can move the gradients at and beside Sn. In our tests it moved some heavy elements' by next to nothing, and Bi's in Bi₂Se₃ by over half.", "The gradients are those of the magnetic state, whose order, uneven filling of the orbitals or slight distortion can give a site a gradient or an asymmetry that the structure's symmetry forbids. Where it makes a site's atoms differ, the largest is given. An NQR line leaves out the hyperfine field of that order, which would split it.", "The remaining notes are on the crystal's structure and ground state.", "r²SCAN puts grey tin, the reference for Sn, about 0.1 eV per atom too far below white tin, the metal (against the real difference in Mehl et al., arXiv:2010.07168). So a metal's formation energy can be about 0.1 eV too high for each Sn atom, as our fit to measured intermetallics also finds, with a wide scatter. That changes its energy above the hull only where elemental Sn is a competing phase.", "r²SCAN can give a metal moments that are too large, or that the real one lacks, and can choose the wrong order."], "caution": "Some of these results are doubtful; see the notes after them.", "values": {"sites": {"Mn": {"Vzz_1e21_V_per_m2": -0.97, "asymmetry": 0.56, "Vzz_axis": "at 27° to its shortest bond (to Sn)", "isotope": "55Mn", "quadrupole_coupling_size_MHz": 7.76, "highest_NQR_line_MHz": 2.21}, "Sn1": {"Vzz_1e21_V_per_m2": -17.3, "asymmetry": 0.51}, "Sn2": {"Vzz_1e21_V_per_m2": -11.0, "asymmetry": 0.41}, "Sn3": {"Vzz_1e21_V_per_m2": -18.7, "asymmetry": 0.44}}}, "structure": {"cell": {"a": 5.537, "b": 5.523, "c": 7.1, "alpha": 91.38, "beta": 69.17, "gamma": 74.23}, "sites": [["Mn", "2i", 0.0305, 0.1115, 0.1685], ["Sn", "2i", 0.0783, 0.3573, 0.7905], ["Sn", "2i", 0.2905, 0.7795, 0.4115], ["Sn", "2i", 0.5016, 0.8003, 0.8164]], "relaxed_in": "r²SCAN", "starting_structure": "a calculated one from the Alexandria database"}, "ground_state": {"method": "r²SCAN", "program": "dft", "energy_above_hull_meV_per_atom": 127, "magnetic_order": "antiferromagnetic", "kind_of_order_is_decided_in_this_method": false}, "notes_on_the_results": {"notes": ["By Löwdin's projections, Mn's d orbitals hold 5.64 electrons, and dxy + dx²−y² − (dxz + dyz)/2 − dz² is −0.02, with z along the axis of Vzz. These counts move charge from anions to cations, so they compare only between sites with like neighbours, and to about 0.03 electron. A positive imbalance makes Vzz more positive, but uneven p orbitals, which aren't counted, often outweigh it.", "At Sn1, Sn2 and Sn3, a coarser mesh of k-points may change the gradient by up to a quarter, or by 0.04 × 10²¹ V/m² where it is small.", "The remaining notes are on the crystal's structure and ground state.", "Started from a learned potential's guess instead, DFT relaxes the crystal into another form, with space group C2/m and 24.61 Å³ per atom, which is 58 meV per atom lower.", "Another structure of this formula, one built by analogy with a form of CoSn₃, in space group Cmce, lies 53 meV per atom below the crystal.", "The magnetic order is undecided, since the lowest states are too close to rank with confidence."]}, "run_times": {"this_property": ["r²SCAN single point with electric field gradients, 2 runs (16 atoms, spin-polarised): 2.6 min (256 k-points) and 4.4 min (540 k-points) on 16 vCPUs (AMD EPYC).", "r²SCAN single point (16 atoms, 243 k-points, spin-polarised): 2.2 min on 16 vCPUs (AMD EPYC).", "Together these used 2.5 vCPU-hours."]}}